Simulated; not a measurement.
{"formula": "CaNi4B", "space_group": "P6/mmm", "property": "phonon spectrum", "method": {"name": "harmonic phonons by finite displacements in r²SCAN", "program": "The DFT code for the forces and phonopy 4.13 for the interpolation, with our own scripts for the force constants and sums", "known_error": "In our tests on crystals that r²SCAN makes metals without moments, the entropy at 298 K was typically 2% from the measured one and at worst 13% too low (13 crystals), the highest optical frequency at Γ, without any longitudinal shift, typically 4% and at worst 14% (14), and the zone's boundary wasn't tested."}, "notes": ["The force constants are from frozen waves at 8 distinct wavevectors, on a superlattice that is at least 13 Å across. The softest waves were calculated again with more k-points.", "The electrons are smeared by 0.15 eV, which weakens any anomaly that comes from the Fermi surface.", "The sums over the modes are given whether or not the crystal survives to each temperature, and leave out anharmonicity, thermal expansion and the electrons' part.", "The k-points can move a metal's low modes far: in our tests a denser mesh raised one by half in one metal, and made a large imaginary one real in another.", "An instability that the Fermi surface causes between the calculated wavevectors could be missed, as could a weak one to a uniform strain.", "The Debye temperature is that of a Debye spectrum with the same mean frequency, and can lie far from the usual one, which rests on the sound waves.", "The dispersion's lines are in the reciprocal axes of the conventional cell, and run from Γ up to the wave that doubles the primitive cell. A point with * is interpolated, which is least sure for the lowest branches, and can make a real mode imaginary."], "structure": {"cell": {"a": 4.995, "c": 6.776}, "sites": [["Ca", "1a", 0, 0, 0], ["Ca", "1b", 0, 0, 0.5], ["Ni", "2c", "1/3", "2/3", 0], ["Ni", "6i", 0.5, 0, 0.2946], ["B", "2d", "1/3", "2/3", 0.5]], "relaxed_in": "r²SCAN", "starting_structure": "a measured one from the Crystallography Open Database"}, "values": {"has_imaginary_modes": false, "highest_frequency_cm-1": 642, "optical_frequencies_at_gamma_cm-1": [68, 68, 122, 122, 142, 144, 144, 169, 179, 191, 191, 196, 196, 201, 211, 211, 215, 215, 233, 233, 233, 238, 257, 257, 264, 267, 316, 488, 488, 541, 541, 626, 641], "frequencies_at_zone_boundary_cm-1": {"M": [27, 96, 106, 113, 117, 120, 137, 154, 160, 168, 171, 172, 172, 172, 178, 200, 205, 208, 209, 210, 212, 213, 215, 228, 244, 250, 266, 269, 271, 285, 478, 506, 533, 547, 618, 626], "L": [60, 93, 106, 124, 128, 134, 136, 140, 150, 161, 164, 167, 175, 176, 187, 195, 195, 202, 205, 214, 222, 223, 225, 233, 243, 249, 250, 254, 274, 289, 476, 506, 533, 547, 621, 628], "A": [64, 64, 89, 89, 99, 99, 145, 153, 153, 160, 166, 166, 169, 177, 180, 207, 207, 212, 212, 214, 218, 219, 219, 231, 231, 252, 257, 257, 276, 317, 483, 483, 540, 540, 623, 642]}, "dispersion_cm-1": {"(ζ, 0, 0)": {"ζ = 0": [0, 0, 0, 68, 68, 122, 122, 142, 144, 144, 169, 179, 191, 191, 196, 196, 201, 211, 211, 215, 215, 233, 233, 233, 238, 257, 257, 264, 267, 316, 488, 488, 541, 541, 626, 641], "ζ = 1/4*": [37, 63, 69, 73, 111, 135, 136, 137, 153, 161, 162, 178, 178, 184, 192, 196, 203, 206, 210, 211, 215, 218, 224, 227, 243, 254, 264, 266, 267, 305, 483, 496, 538, 544, 621, 635], "ζ = 1/2": [27, 96, 106, 113, 117, 120, 137, 154, 160, 168, 171, 172, 172, 172, 178, 200, 205, 208, 209, 210, 212, 213, 215, 228, 244, 250, 266, 269, 271, 285, 478, 506, 533, 547, 618, 626]}, "(ζ, ζ, 0)": {"ζ = 0": [0, 0, 0, 68, 68, 122, 122, 142, 144, 144, 169, 179, 191, 191, 196, 196, 201, 211, 211, 215, 215, 233, 233, 233, 238, 257, 257, 264, 267, 316, 488, 488, 541, 541, 626, 641], "ζ = 1/3": [68, 89, 89, 118, 133, 144, 144, 148, 148, 172, 172, 173, 173, 173, 175, 180, 200, 202, 210, 214, 214, 215, 215, 243, 243, 247, 267, 267, 276, 276, 474, 523, 523, 546, 620, 620], "ζ = 1/2": [27, 96, 106, 113, 117, 120, 137, 154, 160, 168, 171, 172, 172, 172, 178, 200, 205, 208, 209, 210, 212, 213, 215, 228, 244, 250, 266, 269, 271, 285, 478, 506, 533, 547, 618, 626]}, "(0, 0, ζ)": {"ζ = 0": [0, 0, 0, 68, 68, 122, 122, 142, 144, 144, 169, 179, 191, 191, 196, 196, 201, 211, 211, 215, 215, 233, 233, 233, 238, 257, 257, 264, 267, 316, 488, 488, 541, 541, 626, 641], "ζ = 1/4*": [38, 38, 81, 83, 83, 108, 108, 150, 150, 156, 169, 179, 179, 179, 200, 200, 206, 208, 214, 214, 216, 216, 231, 232, 232, 257, 257, 259, 273, 317, 485, 485, 541, 541, 625, 642], "ζ = 1/2": [64, 64, 89, 89, 99, 99, 145, 153, 153, 160, 166, 166, 169, 177, 180, 207, 207, 212, 212, 214, 218, 219, 219, 231, 231, 252, 257, 257, 276, 317, 483, 483, 540, 540, 623, 642]}}, "density_of_states": {"bin_width_cm-1": 40, "percent_of_modes": [0, 5, 7, 13, 21, 22, 13, 3, 0, 0, 0, 2, 3, 6, 0, 5, 0]}, "mean_frequency_cm-1": 246, "mean_frequency_by_element_cm-1": {"Ca": 199, "Ni": 188, "B": 525}, "debye_temperature_of_the_mean_frequency_K": 472, "widest_gap_cm-1": 153, "branch_groups": [{"branches": 30, "range_cm-1": [0, 317], "kinetic_energy_percent": {"Ni": 79, "Ca": 20}}, {"branches": 4, "range_cm-1": [470, 547], "kinetic_energy_percent": {"B": 93}}, {"branches": 2, "range_cm-1": [618, 642], "kinetic_energy_percent": {"B": 93}}], "zero_point_energy_meV_per_atom": 45.7, "vibrational_free_energy_meV_per_atom": {"50 K": 45, "100 K": 43, "200 K": 30, "298 K": 7, "600 K": -104, "1000 K": -308}, "vibrational_entropy_J_per_K_mol_atoms": {"50 K": 1.8, "100 K": 7.3, "200 K": 18.3, "298 K": 26.5, "600 K": 42.6, "1000 K": 55.0}, "isochoric_heat_capacity_J_per_K_mol_atoms": {"50 K": 4.3, "100 K": 12.1, "200 K": 19.1, "298 K": 21.7, "600 K": 24.0, "1000 K": 24.6}, "isochoric_specific_heat_at_298_K_J_per_g_K": 0.456, "mean_on_site_force_constant_N_per_m": {"Ca": 100, "Ni": 143, "B": 184}, "rms_displacement_along_one_axis_at_298_K_Å": {"Ca": 0.087, "Ni": 0.084, "B": 0.078}, "rms_displacement_along_one_axis_at_0_K_Å": {"Ca": 0.049, "Ni": 0.043, "B": 0.058}, "rms_displacement_by_axis_at_298_K_Å": {"Ca": {"c": 0.086, "perpendicular to c": 0.088}, "Ni": {"c": 0.073, "perpendicular to c": 0.089}, "B": {"c": 0.072, "perpendicular to c": 0.081}}}, "ground_state": {"method": "r²SCAN", "program": "dft", "energy_above_hull_meV_per_atom": 0, "magnetic_order": "none"}, "notes_on_the_results": {"notes": ["The zone's boundary is listed only where a wave doubles the cell. The softest mode there has 88% of its kinetic energy on Ni and 11% on Ca, and moves the atoms mostly perpendicular to c. Ni moves furthest."]}, "run_times": {"this_property": ["r²SCAN single point (12 atoms, 864 k-points): 34 s on 4 vCPUs (AMD EPYC).", "r²SCAN single point, 52 runs: from 17 s (12 atoms, 1,920 k-points) to 13 min (72 atoms, 144 k-points) on 16 vCPUs (AMD EPYC), summing to 3.7 h.", "phonopy, phonon spectrum and thermal properties from given force constants (12 atoms): 2 s on 4 vCPUs (AMD EPYC).", "phonopy, phonon density of states from given force constants (12 atoms): 2 s on 4 vCPUs (AMD EPYC).", "phonopy, phonon dispersion from given force constants (12 atoms): 1 s on 4 vCPUs (AMD EPYC).", "Together these used 59 vCPU-hours."]}}